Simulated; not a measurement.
{"series": "Guests making the same hops into vacancies of amorphous Ru₇₀Ta₃₀, in which only the guest changes", "guest": "Mo", "host": "amorphous Ru₇₀Ta₃₀", "what": "One Mo atom on a site of Ru, hopping into a vacancy of that site's element beside it. A real glass needn't diffuse by vacancies, which can close up, above all when it's warm.", "method": "Plane-wave PAW DFT in our DFT code, in neutral cells at the host's own lattice, with a Gaussian smearing of 0.1 eV and no vibrational terms. r²SCAN relaxed the atoms to about 0.025 eV/Å, and ran climbing-image elastic bands to 0.06, at the one k-point (¼, ¼, ¼) and without the program's default test that a top has only one unstable direction. Its energies are single points with a search for lower electronic states, on a shifted 2×2×2 mesh, with a smooth cutoff centred on 510 eV, and are extrapolated to no smearing. PBEsol and RPBE have the same structures, scaled to the host's volume in that functional, with no relaxation or search of their own, so a very low barrier can come out negative. They start from r²SCAN's state, or for a foreign guest from V to Ni afresh, with a moment on it.", "search": "The learned potential PET-MAD-S 1.6 tried 24 random vacancies, each with up to three of its nearest like atoms. 16 stayed open at both ends of a hop with a barrier, and each took its easiest such hop. r²SCAN ran 12 of them for the host's own atom, and these are among those that it confirmed. So they aren't a fair sample of all its sites, and probably favour that atom over a guest. A guest starts from that atom's band. The potential also relaxed three bowed paths for it, and r²SCAN ran the lowest that went another way, if that was about as low. Other neighbours' hops, and the vacancy's way back round the guest, weren't tried.", "definitions": "The substitution energy is that of exchanging a host atom for the guest, with both elements as reservoirs. It and the binding count from any lower state to which the host relaxed once its atom was put back (host_settled_by_eV). A vacancy's formation energy is against its own element too. The binding is positive where the guest makes the vacancy cheaper to form. The barrier is the path's top over its start. The activation over the host's own atom is the guest's barrier, less that atom's on the same hop and less the binding. An element's reference is its crystal, relaxed in each functional: body-centred cubic Mo; hexagonal close-packed Ru. A rate is (kT/h) exp(−barrier/kT), with that prefactor assumed, for a guest that is already at the start. It ignores the hop back, and so is no rate of diffusion. Neighbours lie within 0.45 Å of the sum of the two covalent radii. Charges and volumes are Bader's, and are null where the program warned of unstable basins at or beside the guest, and for Be, whose charges proved erratic. Moments are Hirshfeld's, and in a host that is otherwise no magnet a small one on the cell alone may be an artefact. atoms_near lists those within 3.6 Å of the guest, by their x, y and z from it in Å. band is at the one k-point, and gives each image's distance of the guest from its start in Å, and its energy in eV. Of the other bands, an unfinished one was usually stopped as too high, so its top is no saddle, and one to no well ends under 0.05 eV below its top. band's_warnings are the program's own codes. estimated_change_at_a_relaxed_volume_eV comes from the pressures and the bulk modulus, and isn't included in any value.", "lab_check": "This missed its check. In 14 cases in glasses of metals alone, changes between guests in the main method's mean activation over the host's own atom were set against those in measured activation energies of diffusion (Hahn et al., 1987; Dörner and Mehrer, 1991; Sharma et al., 1994; Faupel et al., 2003). They were off by a mean of 0.28 eV, or 99% of their measured size, and 3 of the 6 over 0.3 eV had the right sign. No barrier, binding, substitution energy or vacancy's energy was checked by itself.", "known_errors": "Sites differ, and one guest's barriers in one host scatter by a median 60% of their mean. A missed path leaves a barrier too high. Twice as many bowed paths from another seed moved 48 barriers by a mean of 0.000 eV (0.0% of their mean size). Going from the one k-point to the mesh moved 1309 barriers of voids and vacancies by a mean of 0.05 eV (5% of their mean size), and a 3×3×3 mesh then moved 16 voids' barriers by a mean of 0.02 eV (1% of their mean size). VASP's r²SCAN, on the same structures, differed from 23 barriers by a mean of 0.005 eV (0.5% of their mean size). The test of a top's order left 13 voids' barriers unchanged, 12 of them in metallic glasses. Three more, in trial cells of nitrides, gave no comparison, as the repeat found a lower start. No larger cell was tried.", "the_host": {"cells": "3 periodic cells with no surface, chosen from four or five for a low energy and no strong Bragg peak, though so small a cell can be partly ordered or demixed. Learned potentials quenched them from the melt (NEP89, under 1 GPa, at about 100 K/ps; PET-MAD-S 1.6 at about 60 K/ps). The learned PET-MAD-S 1.6 annealed each briefly and kept whichever of 460 or more local disturbances, swaps of unlike atoms among them, lowered it, and r²SCAN relaxed it to about zero stress. Such a glass can still settle further, and a deposited film can be more porous, less pure or crystalline.", "atoms_in_a_cell": {"Ru": 70, "Ta": 30}, "in_r²SCAN_without_spin": {"density_g_cm3": 13.65, "one_cell's_rough_bulk_modulus_GPa": 280, "states_at_the_Fermi_level_per_eV_and_atom": 0.82, "mean_Bader_charges_e": {"Ru": -0.55, "Ta": 1.28}}}, "over_the_hops": {"on_Ru_sites": {"substitution_energy_eV": {"count": 4, "mean": {"r²SCAN": 0.35, "PBEsol": 0.3, "RPBE": 0.3}, "r²SCAN's_range": [0.17, 0.53], "r²SCAN's_standard_error": 0.09, "methods'_agreement_beyond_0.05_eV": {"on_each_member's_sign": {"agree": 4, "disagree": 0}, "on_each_pair's_order": {"agree": 5, "disagree": 0, "too_close_to_tell": 1}}}, "binding_to_the_vacancy_eV": {"count": 3, "mean": {"r²SCAN": 0.15, "PBEsol": 0.15, "RPBE": 0.13}, "r²SCAN's_range": [-0.03, 0.3], "r²SCAN's_standard_error": 0.1, "methods'_agreement_beyond_0.05_eV": {"on_each_member's_sign": {"agree": 2, "disagree": 0, "too_close_to_tell": 1}, "on_each_pair's_order": {"agree": 3, "disagree": 0}}}, "barrier_eV": {"count": 3, "mean": {"r²SCAN": 0.41, "PBEsol": 0.3, "RPBE": 0.34}, "r²SCAN's_range": [0.1, 0.74], "r²SCAN's_standard_error": 0.19, "methods'_agreement_beyond_0.05_eV": {"on_each_member's_sign": {"agree": 3, "disagree": 0}, "on_each_pair's_order": {"agree": 3, "disagree": 0}}}, "activation_over_the_host's_own_atom_eV": {"count": 3, "mean": {"r²SCAN": -0.35, "PBEsol": -0.34, "RPBE": -0.29}, "r²SCAN's_range": [-0.59, 0.04], "r²SCAN's_standard_error": 0.2, "methods'_agreement_beyond_0.05_eV": {"on_each_member's_sign": {"agree": 2, "disagree": 0, "too_close_to_tell": 1}, "on_each_pair's_order": {"agree": 2, "disagree": 0, "too_close_to_tell": 1}}}}}, "hops": [{"hop": 1, "cell": 1, "between_sites_of": "Ru", "no_barrier": "The guest hardly rests at its start, as its path rises by under 0.05 eV, on the band or in the single points.", "no_binding": "The pair falls from its start with hardly any barrier, so that is no resting place.", "substitution_energy_eV": {"r²SCAN": 0.49, "PBEsol": 0.45, "RPBE": 0.43}, "barrier_of_the_host's_own_atom_eV": {"r²SCAN": 0.1, "PBEsol": 0.12, "RPBE": 0.08}, "vacancy's_formation_energy_with_no_guest_eV": {"r²SCAN": 2.26, "PBEsol": 2.39, "RPBE": 2.13}, "in_r²SCAN": {"with_no_vacancy": {"distance_from_the_site_Å": 0.2, "neighbours": {"Ru": {"count": 7, "shortest_Å": 2.45, "mean_Å": 2.72}, "Ta": {"count": 5, "shortest_Å": 2.8, "mean_Å": 2.96}}, "charge_e": 0.36, "volume_Å³": 14.6, "moment_μB": 0.0}, "at_the_start": {"neighbours": {"Ru": {"count": 8, "shortest_Å": 2.38, "mean_Å": 2.97}, "Ta": {"count": 5, "shortest_Å": 2.78, "mean_Å": 3.0}}, "charge_e": 0.37, "volume_Å³": 16.7, "moment_μB": 0.0, "atoms_near": "Ru 2.37 0.14 -0.17; Ru -1.76 1.72 0.45; Ta -2.28 -1.13 1.11; Ta -0.11 -2.80 -0.73; Ru -2.61 0.17 -1.39; Ru -0.79 0.95 2.73; Ta -0.67 -0.62 -2.88; Ta 1.14 2.79 -0.66; Ru -0.80 2.17 -2.19; Ru 1.69 -1.61 -2.18; Ta 1.76 1.68 2.07; Ru 1.82 1.00 -2.49; Ru 2.32 -2.32 0.41; Ru -0.35 -3.20 1.60"}}}, {"hop": 2, "cell": 1, "between_sites_of": "Ru", "barrier_eV": {"r²SCAN": 0.74, "PBEsol": 0.6, "RPBE": 0.64}, "end_over_start_eV": {"r²SCAN": -0.15, "PBEsol": -0.28, "RPBE": -0.18}, "substitution_energy_eV": {"r²SCAN": 0.17, "PBEsol": 0.09, "RPBE": 0.13}, "binding_to_the_vacancy_eV": {"r²SCAN": -0.03, "PBEsol": -0.02, "RPBE": -0.03}, "activation_over_the_host's_own_atom_eV": {"r²SCAN": 0.04, "PBEsol": 0.02, "RPBE": 0.07}, "barrier_of_the_host's_own_atom_eV": {"r²SCAN": 0.73, "PBEsol": 0.59, "RPBE": 0.6}, "vacancy's_formation_energy_with_no_guest_eV": {"r²SCAN": 1.23, "PBEsol": 1.34, "RPBE": 1.17}, "log10_of_the_hop's_rate_per_s": {"100 °C": {"r²SCAN": 2.9, "PBEsol": 4.8, "RPBE": 4.2, "spread": 1.9}, "400 °C": {"r²SCAN": 7.6, "PBEsol": 8.7, "RPBE": 8.3, "spread": 1.1}}, "in_r²SCAN": {"with_no_vacancy": {"distance_from_the_site_Å": 0.1, "neighbours": {"Ru": {"count": 9, "shortest_Å": 2.54, "mean_Å": 2.82}, "Ta": {"count": 4, "shortest_Å": 2.64, "mean_Å": 2.93}}, "charge_e": 0.47, "volume_Å³": 14.1, "moment_μB": 0.0}, "at_the_start": {"neighbours": {"Ru": {"count": 8, "shortest_Å": 2.58, "mean_Å": 2.85}, "Ta": {"count": 5, "shortest_Å": 2.62, "mean_Å": 3.07}}, "charge_e": 0.46, "volume_Å³": 15.4, "moment_μB": 0.0, "atoms_near": "Ru -0.99 1.80 1.56; Ta -2.08 -1.10 -1.15; Ru 1.97 -1.51 0.91; Ta 1.61 1.59 1.45; Ru -0.58 0.41 -2.66; Ru -2.15 -0.66 1.64; Ru 1.79 -1.20 -1.77; Ru 0.18 -2.86 -0.67; Ta -0.33 -2.44 1.95; Ru 0.22 -0.18 3.13; Ru 3.07 0.62 -0.38; Ta 1.63 1.56 -2.34; Ru -3.28 1.34 0.40"}, "at_the_top": {"neighbours": {"Ru": {"count": 9, "shortest_Å": 2.48, "mean_Å": 3.06}, "Ta": {"count": 5, "shortest_Å": 2.61, "mean_Å": 3.07}}, "charge_e": 0.41, "volume_Å³": 16.7, "moment_μB": 0.0, "atoms_near": "Ru -0.82 0.85 2.17; Ta 1.78 0.33 1.88; Ru -0.41 -0.37 -2.66; Ta -1.81 -1.91 -1.15; Ru -1.80 -1.67 1.70; Ru -2.90 0.46 0.63; Ta 1.81 0.83 -2.34; Ru 1.87 -1.78 -1.67; Ta -2.35 1.27 -1.61; Ru -0.11 2.97 -1.20; Ru 3.25 0.03 -0.34; Ru 0.63 3.00 1.40; Ru 2.44 -2.24 0.80; Ru 0.37 -3.42 -0.44; Ru -1.86 2.88 0.63"}, "moving_most_across_the_top": "the guest", "at_the_end": {"neighbours": {"Ru": {"count": 8, "shortest_Å": 2.53, "mean_Å": 2.81}, "Ta": {"count": 4, "shortest_Å": 2.67, "mean_Å": 2.84}}, "charge_e": 0.38, "volume_Å³": 15.0, "moment_μB": 0.0}, "jump_Å": 1.74, "neighbours_left_behind": 6, "other_atoms_that_moved_over_1_Å": ["Ru 1.0"], "band": [[0.0, 0.0], [0.0, 0.12], [0.1, 0.26], [0.1, 0.35], [0.3, 0.41], [0.9, 0.74], [1.5, 0.25], [1.7, -0.07], [1.8, -0.15], [1.8, -0.19], [1.7, -0.27]], "moved_with_spin": false, "rise_in_the_cell's_pressure_from_start_to_top_GPa": -0.29, "estimated_change_at_a_relaxed_volume_eV": {"barrier": -0.01}}}, {"hop": 3, "cell": 2, "between_sites_of": "Ru", "barrier_eV": {"r²SCAN": 0.39, "PBEsol": 0.26, "RPBE": 0.29}, "end_over_start_eV": {"r²SCAN": -1.17, "PBEsol": -1.31, "RPBE": -1.14}, "substitution_energy_eV": {"r²SCAN": 0.23, "PBEsol": 0.19, "RPBE": 0.18}, "binding_to_the_vacancy_eV": {"r²SCAN": 0.18, "PBEsol": 0.2, "RPBE": 0.15}, "activation_over_the_host's_own_atom_eV": {"r²SCAN": -0.5, "PBEsol": -0.5, "RPBE": -0.44}, "barrier_of_the_host's_own_atom_eV": {"r²SCAN": 0.7, "PBEsol": 0.56, "RPBE": 0.57}, "vacancy's_formation_energy_with_no_guest_eV": {"r²SCAN": 2.41, "PBEsol": 2.62, "RPBE": 2.3}, "log10_of_the_hop's_rate_per_s": {"100 °C": {"r²SCAN": 7.7, "PBEsol": 9.4, "RPBE": 9.0, "spread": 1.7}, "400 °C": {"r²SCAN": 10.3, "PBEsol": 11.2, "RPBE": 11.0, "spread": 0.9}}, "in_r²SCAN": {"with_no_vacancy": {"distance_from_the_site_Å": 0.1, "neighbours": {"Ru": {"count": 8, "shortest_Å": 2.48, "mean_Å": 2.58}, "Ta": {"count": 4, "shortest_Å": 2.77, "mean_Å": 3.14}}, "charge_e": 0.62, "volume_Å³": 13.0, "moment_μB": 0.0}, "at_the_start": {"neighbours": {"Ru": {"count": 8, "shortest_Å": 2.46, "mean_Å": 2.72}, "Ta": {"count": 4, "shortest_Å": 2.82, "mean_Å": 3.15}}, "charge_e": 0.62, "volume_Å³": 14.5, "moment_μB": 0.0, "atoms_near": "Ru -1.47 -0.56 1.89; Ru -0.87 -1.82 -1.50; Ru -0.27 2.12 1.36; Ru 1.25 -1.15 1.95; Ru 1.30 -0.53 -2.30; Ru 2.74 -0.09 -0.12; Ta 1.43 2.18 -1.06; Ta -1.08 0.92 -2.68; Ru 1.63 -2.53 -0.40; Ru -1.06 2.86 -0.98; Ta -0.74 -3.11 0.84; Ta 2.32 1.45 2.07"}, "at_the_top": {"neighbours": {"Ru": {"count": 8, "shortest_Å": 2.43, "mean_Å": 2.79}, "Ta": {"count": 4, "shortest_Å": 2.74, "mean_Å": 3.13}}, "charge_e": 0.56, "volume_Å³": 15.4, "moment_μB": 0.0, "atoms_near": "Ru -0.73 -0.57 2.24; Ru -0.04 -2.05 -1.32; Ru 0.56 2.04 1.63; Ta -0.32 0.76 -2.61; Ru -0.28 2.70 -0.80; Ru 1.80 -1.26 1.94; Ru 2.01 -0.67 -2.04; Ru -2.03 1.93 0.91; Ta 2.16 1.97 -0.74; Ru -2.23 -2.17 0.57; Ta -2.52 -1.33 -1.76; Ta 0.02 -3.24 1.07; Ru 3.47 -0.23 0.12"}, "moving_most_across_the_top": "the guest", "at_the_end": {"neighbours": {"Ru": {"count": 10, "shortest_Å": 2.58, "mean_Å": 2.87}, "Ta": {"count": 4, "shortest_Å": 2.81, "mean_Å": 3.09}}, "charge_e": 0.47, "volume_Å³": 15.1, "moment_μB": 0.0}, "jump_Å": 2.08, "neighbours_left_behind": 5, "other_atoms_that_moved_over_1_Å": ["Ru 1.8", "Ta 1.3"], "band": [[0.0, 0.0], [0.3, 0.1], [0.8, 0.36], [1.3, 0.21], [1.6, -0.05], [1.9, -0.37], [1.9, -0.64], [1.9, -0.81], [2.0, -0.9], [2.0, -1.05], [2.1, -1.13]], "moved_with_spin": false, "rise_in_the_cell's_pressure_from_start_to_top_GPa": -0.22, "estimated_change_at_a_relaxed_volume_eV": {"barrier": -0.01}}, "notes_on_the_results": {"doubts": ["At the end, a host atom lies over 1 Å from its place in the hop of the host's own atom."]}}, {"hop": 4, "cell": 3, "between_sites_of": "Ru", "barrier_eV": {"r²SCAN": 0.1, "PBEsol": 0.05, "RPBE": 0.08}, "end_over_start_eV": {"r²SCAN": -0.47, "PBEsol": -0.59, "RPBE": -0.46}, "substitution_energy_eV": {"r²SCAN": 0.53, "PBEsol": 0.48, "RPBE": 0.46}, "binding_to_the_vacancy_eV": {"r²SCAN": 0.3, "PBEsol": 0.27, "RPBE": 0.26}, "activation_over_the_host's_own_atom_eV": {"r²SCAN": -0.59, "PBEsol": -0.55, "RPBE": -0.52}, "barrier_of_the_host's_own_atom_eV": {"r²SCAN": 0.39, "PBEsol": 0.33, "RPBE": 0.33}, "vacancy's_formation_energy_with_no_guest_eV": {"r²SCAN": 1.48, "PBEsol": 1.52, "RPBE": 1.36}, "log10_of_the_hop's_rate_per_s": {"100 °C": {"r²SCAN": 11.5, "PBEsol": 12.2, "RPBE": 11.8, "spread": 0.7}, "400 °C": {"r²SCAN": 12.4, "PBEsol": 12.8, "RPBE": 12.6, "spread": 0.4}}, "in_r²SCAN": {"with_no_vacancy": {"distance_from_the_site_Å": 0.1, "neighbours": {"Ru": {"count": 7, "shortest_Å": 2.44, "mean_Å": 2.75}, "Ta": {"count": 5, "shortest_Å": 2.55, "mean_Å": 2.84}}, "charge_e": 0.28, "volume_Å³": 14.1, "moment_μB": 0.0}, "at_the_start": {"neighbours": {"Ru": {"count": 5, "shortest_Å": 2.39, "mean_Å": 2.63}, "Ta": {"count": 6, "shortest_Å": 2.63, "mean_Å": 3.03}}, "charge_e": 0.3, "volume_Å³": 15.2, "moment_μB": 0.0, "atoms_near": "Ru -0.88 1.82 1.27; Ru -1.63 -1.43 -1.16; Ru 2.50 -0.27 0.26; Ru 0.68 -2.47 -0.01; Ta 0.96 0.06 2.44; Ta -0.58 1.30 -2.27; Ta 1.44 -1.44 -2.27; Ta -2.82 1.14 -0.31; Ta 1.34 2.87 -0.15; Ru 2.00 1.14 -2.20; Ru -0.16 -2.54 2.47; Ta -2.66 -0.24 2.39"}, "at_the_top": {"neighbours": {"Ru": {"count": 5, "shortest_Å": 2.37, "mean_Å": 2.59}, "Ta": {"count": 6, "shortest_Å": 2.62, "mean_Å": 3.11}}, "charge_e": 0.35, "volume_Å³": 15.6, "moment_μB": 0.0, "atoms_near": "Ru -1.28 -1.10 -1.66; Ru -0.56 2.14 0.97; Ru 1.06 -2.27 -0.42; Ta 1.37 0.63 2.14; Ru 2.70 0.14 -0.10; Ru 0.17 -2.04 2.06; Ta -0.21 1.62 -2.41; Ta -2.52 1.56 -0.60; Ta 1.71 -0.95 -2.56; Ta -2.40 0.24 2.19"}, "moving_most_across_the_top": "the guest", "at_the_end": {"neighbours": {"Ru": {"count": 6, "shortest_Å": 2.43, "mean_Å": 2.71}, "Ta": {"count": 5, "shortest_Å": 2.75, "mean_Å": 2.96}}, "charge_e": 0.26, "volume_Å³": 15.6, "moment_μB": 0.0}, "jump_Å": 2.04, "neighbours_left_behind": 5, "other_atoms_that_moved_over_1_Å": [], "band": [[0.0, 0.0], [0.3, 0.05], [0.7, 0.15], [1.1, 0.05], [1.7, -0.27], [1.9, -0.46], [2.0, -0.5]], "moved_with_spin": false, "rise_in_the_cell's_pressure_from_start_to_top_GPa": -0.15, "estimated_change_at_a_relaxed_volume_eV": {"barrier": -0.01}}}], "run_times": ["r²SCAN relaxations and elastic bands in our DFT code, for a hop into a vacancy, 7 runs (99 atoms): 30 to 74 s each on one H200.", "searches for lower electronic states, and single points in r²SCAN, PBEsol and RPBE, in our DFT code, 14 runs (99 to 100 atoms): 44 to 164 s each on one H200.", "a search for paths on the learned potential PET-MAD-S 1.6, 4 runs (99 atoms): 505 to 933 s each on 4 vCPUs (AMD EPYC).", "r²SCAN relaxations in our DFT code, of a guest on the host's site, 4 runs (100 atoms): 219 to 382 s each on 8 vCPUs (AMD EPYC).", "r²SCAN relaxations and elastic bands in our DFT code, for a hop into a vacancy (99 atoms): 37 s on one H100.", "r²SCAN relaxation of an element's crystal in our DFT code, 2 runs (1 to 2 atoms): 9 to 12 s each on 8 vCPUs (AMD EPYC).", "PBEsol relaxation of an element's crystal in our DFT code, 2 runs (1 to 2 atoms): 7 to 9 s each on 8 vCPUs (AMD EPYC).", "RPBE relaxation of an element's crystal in our DFT code, 2 runs (1 to 2 atoms): 6 to 8 s each on 8 vCPUs (AMD EPYC).", "searches for lower electronic states, and single points in r²SCAN, PBEsol and RPBE, in our DFT code (100 atoms): 60 s on one H100."]}